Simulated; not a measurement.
{"formula": "CaHfS3", "space_group": "Pnma", "property": "infrared spectrum", "method": {"name": "r²SCAN, from the harmonic vibrations at Γ and the Born charges", "program": "dft", "known_error": "In our tests of r²SCAN on 200 measured infrared and Raman lines of 41 crystals, half of the frequencies were within 1.6% and nine in ten within 7%, soft ones worst, but no intensity was compared with a measurement."}, "notes": ["By symmetry, the optical modes are 7Ag + 5B1g + 7B2g + 5B3g, seen in Raman spectra alone; 9B1u + 7B2u + 9B3u, seen in infrared spectra alone; and 8Au, seen in neither.", "Only a few kinds of bond are examined in naming a mode's motion, so it may also stretch others.", "The lines are at their harmonic, transverse frequencies. Stability away from Γ wasn't calculated. Intensities are areas, averaged over directions and for a mole of the formula as it's written. A relative one has the largest as 100, and is null where symmetry forbids the line. Brackets give the direction of the field that is absorbed. Only the main shares of the kinetic energy are given.", "The values leave out spin–orbit coupling.", "The remaining notes are on the crystal's structure and ground state.", "The gap in r²SCAN is typically 20 to 30% too narrow, by our tests."], "caution": "Some of these results are doubtful; see the notes after them.", "values": {"infrared_active_lines": 25, "strongest_line_cm-1": 124, "its_intensity_km_per_mol": 479, "total_intensity_km_per_mol": 4250, "highest_polar_longitudinal_frequency_cm-1": 387, "lines": [{"frequency_cm-1": 37, "symmetry": "Au", "relative_intensity": null, "raman_active": false, "kinetic_energy": "Hf 73%, S 18%"}, {"frequency_cm-1": 54, "symmetry": "B2u (∥ b)", "relative_intensity": 2, "raman_active": false, "kinetic_energy": "Hf 91%"}, {"frequency_cm-1": 66, "symmetry": "Au", "relative_intensity": null, "raman_active": false, "kinetic_energy": "Hf 97%"}, {"frequency_cm-1": 80, "symmetry": "B1u (∥ c)", "relative_intensity": 26, "raman_active": false, "kinetic_energy": "Hf 61%, S 21%, Ca 18%"}, {"frequency_cm-1": 84, "symmetry": "B2u (∥ b)", "relative_intensity": 10, "raman_active": false, "kinetic_energy": "Hf 60%, Ca 23%, S 17%"}, {"frequency_cm-1": 85, "symmetry": "B3u (∥ a)", "relative_intensity": 27, "raman_active": false, "kinetic_energy": "Hf 62%, S 24%"}, {"frequency_cm-1": 88, "symmetry": "Au", "relative_intensity": null, "raman_active": false, "kinetic_energy": "Ca 40%, S 37%, Hf 23%"}, {"frequency_cm-1": 93, "symmetry": "B1u (∥ c)", "relative_intensity": 18, "raman_active": false, "kinetic_energy": "Hf 48%, S 31%, Ca 21%"}, {"frequency_cm-1": 104, "symmetry": "B3u (∥ a)", "relative_intensity": 35, "raman_active": false, "kinetic_energy": "Ca 42%, Hf 34%, S 24%"}, {"frequency_cm-1": 110, "symmetry": "B2g", "relative_intensity": null, "raman_active": true, "kinetic_energy": "Ca 61%, S 39%"}, {"frequency_cm-1": 119, "symmetry": "B3g", "relative_intensity": null, "raman_active": true, "kinetic_energy": "Ca 86%"}, {"frequency_cm-1": 122, "symmetry": "B1g", "relative_intensity": null, "raman_active": true, "kinetic_energy": "S 68%, Ca 32%"}, {"frequency_cm-1": 123, "symmetry": "Ag", "relative_intensity": null, "raman_active": true, "kinetic_energy": "S 62%, Ca 38%"}, {"frequency_cm-1": 124, "symmetry": "B2u (∥ b)", "relative_intensity": 100, "raman_active": false, "kinetic_energy": "S 77%"}, {"frequency_cm-1": 125, "symmetry": "B3u (∥ a)", "relative_intensity": 0, "raman_active": false, "kinetic_energy": "Hf 67%, S 29%"}, {"frequency_cm-1": 134, "symmetry": "Au", "relative_intensity": null, "raman_active": false, "kinetic_energy": "Hf 61%, Ca 22%, S 18%"}, {"frequency_cm-1": 139, "symmetry": "Ag", "relative_intensity": null, "raman_active": true, "kinetic_energy": "Ca 60%, S 40%"}, {"frequency_cm-1": 147, "symmetry": "Au", "relative_intensity": null, "raman_active": false, "kinetic_energy": "S 71%, Hf 17%"}, {"frequency_cm-1": 147, "symmetry": "B1u (∥ c)", "relative_intensity": 22, "raman_active": false, "kinetic_energy": "Ca 48%, Hf 40%"}, {"frequency_cm-1": 154, "symmetry": "B1u (∥ c)", "relative_intensity": 29, "raman_active": false, "kinetic_energy": "S 85%"}, {"frequency_cm-1": 157, "symmetry": "B2g", "relative_intensity": null, "raman_active": true, "kinetic_energy": "S 75%, Ca 25%"}, {"frequency_cm-1": 160, "symmetry": "Ag", "relative_intensity": null, "raman_active": true, "kinetic_energy": "S 65%, Ca 35%"}, {"frequency_cm-1": 161, "symmetry": "B2u (∥ b)", "relative_intensity": 2, "raman_active": false, "kinetic_energy": "Hf 59%, Ca 37%"}, {"frequency_cm-1": 163, "symmetry": "B3u (∥ a)", "relative_intensity": 0, "raman_active": false, "kinetic_energy": "S 93%"}, {"frequency_cm-1": 164, "symmetry": "B1g", "relative_intensity": null, "raman_active": true, "kinetic_energy": "S 60%, Ca 40%"}, {"frequency_cm-1": 172, "symmetry": "B3g", "relative_intensity": null, "raman_active": true, "kinetic_energy": "S 91%"}, {"frequency_cm-1": 179, "symmetry": "B1u (∥ c)", "relative_intensity": 25, "raman_active": false, "kinetic_energy": "S 60%, Hf 37%"}, {"frequency_cm-1": 179, "symmetry": "B2g", "relative_intensity": null, "raman_active": true, "kinetic_energy": "Ca 51%, S 49%"}, {"frequency_cm-1": 185, "symmetry": "Ag", "relative_intensity": null, "raman_active": true, "kinetic_energy": "S 70%, Ca 30%"}, {"frequency_cm-1": 195, "symmetry": "B3u (∥ a)", "relative_intensity": 96, "raman_active": false, "kinetic_energy": "S 37%, Ca 36%, Hf 27%"}, {"frequency_cm-1": 200, "symmetry": "B2u (∥ b)", "relative_intensity": 78, "raman_active": false, "kinetic_energy": "S 71%, Hf 17%", "motion": "stretches Hf–S"}, {"frequency_cm-1": 202, "symmetry": "B3u (∥ a)", "relative_intensity": 2, "raman_active": false, "kinetic_energy": "Ca 60%, S 20%, Hf 20%"}, {"frequency_cm-1": 207, "symmetry": "B2g", "relative_intensity": null, "raman_active": true, "kinetic_energy": "S 59%, Ca 41%"}, {"frequency_cm-1": 209, "symmetry": "Au", "relative_intensity": null, "raman_active": false, "kinetic_energy": "S 59%, Hf 24%, Ca 18%"}, {"frequency_cm-1": 216, "symmetry": "B1g", "relative_intensity": null, "raman_active": true, "kinetic_energy": "S 75%, Ca 25%"}, {"frequency_cm-1": 218, "symmetry": "B1u (∥ c)", "relative_intensity": 19, "raman_active": false, "kinetic_energy": "Hf 40%, S 33%, Ca 27%"}, {"frequency_cm-1": 231, "symmetry": "B1u (∥ c)", "relative_intensity": 12, "raman_active": false, "kinetic_energy": "S 56%, Ca 41%"}, {"frequency_cm-1": 239, "symmetry": "B3u (∥ a)", "relative_intensity": 24, "raman_active": false, "kinetic_energy": "S 81%"}, {"frequency_cm-1": 241, "symmetry": "Ag", "relative_intensity": null, "raman_active": true, "kinetic_energy": "S 85%, Ca 15%"}, {"frequency_cm-1": 244, "symmetry": "B3g", "relative_intensity": null, "raman_active": true, "kinetic_energy": "S 95%"}, {"frequency_cm-1": 252, "symmetry": "B1u (∥ c)", "relative_intensity": 62, "raman_active": false, "kinetic_energy": "S 77%, Ca 20%"}, {"frequency_cm-1": 254, "symmetry": "B2g", "relative_intensity": null, "raman_active": true, "kinetic_energy": "S 100%"}, {"frequency_cm-1": 258, "symmetry": "B3u (∥ a)", "relative_intensity": 80, "raman_active": false, "kinetic_energy": "S 65%, Ca 22%"}, {"frequency_cm-1": 259, "symmetry": "Ag", "relative_intensity": null, "raman_active": true, "kinetic_energy": "S 79%, Ca 21%"}, {"frequency_cm-1": 269, "symmetry": "B2g", "relative_intensity": null, "raman_active": true, "kinetic_energy": "S 78%, Ca 22%"}, {"frequency_cm-1": 282, "symmetry": "B2u (∥ b)", "relative_intensity": 1, "raman_active": false, "kinetic_energy": "S 97%", "motion": "stretches Hf–S"}, {"frequency_cm-1": 283, "symmetry": "Au", "relative_intensity": null, "raman_active": false, "kinetic_energy": "S 97%", "motion": "stretches Hf–S"}, {"frequency_cm-1": 293, "symmetry": "B3u (∥ a)", "relative_intensity": 62, "raman_active": false, "kinetic_energy": "S 96%", "motion": "stretches Hf–S"}, {"frequency_cm-1": 297, "symmetry": "B2u (∥ b)", "relative_intensity": 97, "raman_active": false, "kinetic_energy": "S 97%", "motion": "stretches Hf–S"}, {"frequency_cm-1": 301, "symmetry": "Au", "relative_intensity": null, "raman_active": false, "kinetic_energy": "S 97%", "motion": "stretches Hf–S"}, {"frequency_cm-1": 306, "symmetry": "B1u (∥ c)", "relative_intensity": 56, "raman_active": false, "kinetic_energy": "S 96%", "motion": "stretches Hf–S"}, {"frequency_cm-1": 311, "symmetry": "B3g", "relative_intensity": null, "raman_active": true, "kinetic_energy": "S 100%", "motion": "stretches Hf–S"}, {"frequency_cm-1": 311, "symmetry": "B1g", "relative_intensity": null, "raman_active": true, "kinetic_energy": "S 100%", "motion": "stretches Hf–S"}, {"frequency_cm-1": 317, "symmetry": "Ag", "relative_intensity": null, "raman_active": true, "kinetic_energy": "S 99%", "motion": "stretches Hf–S"}, {"frequency_cm-1": 387, "symmetry": "B1g", "relative_intensity": null, "raman_active": true, "kinetic_energy": "S 97%", "motion": "stretches Hf–S"}, {"frequency_cm-1": 400, "symmetry": "B2g", "relative_intensity": null, "raman_active": true, "kinetic_energy": "S 100%", "motion": "stretches Hf–S"}, {"frequency_cm-1": 416, "symmetry": "B3g", "relative_intensity": null, "raman_active": true, "kinetic_energy": "S 100%", "motion": "stretches Hf–S"}]}, "structure": {"cell": {"a": 6.999, "b": 9.562, "c": 6.533}, "sites": [["Ca", "4c", 0.0908, 0.25, 0.4681], ["Hf", "4a", 0, 0, 0], ["S", "4c", 0.4672, 0.25, 0.622], ["S", "8d", 0.1911, 0.5616, 0.6841]], "relaxed_in": "r²SCAN", "starting_structure": "a calculated one from the Materials Project"}, "ground_state": {"method": "r²SCAN", "program": "dft", "energy_above_hull_meV_per_atom": 30, "magnetic_order": "none"}, "notes_on_the_results": {"notes": ["The second strongest line, at 297 cm⁻¹, is 97% as strong as the strongest, so a small error could make them change places.", "The Born charges, as means over directions and each element's atoms, are 2.46 for Ca, 6.48 for Hf and −2.98 for S. A line's dipole needn't follow from the mean Born charges, since their principal values run from −5.19 to −1.59 for S."]}, "run_times": {"this_property": ["r²SCAN DFPT Γ-point phonons, permittivity and Born charges with their ground state (20 atoms, 36 k-points, further k-points of its own for the field's response): 2.5 min on 16 vCPUs (AMD EPYC)."]}}